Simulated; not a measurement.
{"formula": "Cu3CrF8", "space_group": "C2", "property": "magnetic ground state among collinear orders", "method": {"name": "r²SCAN+U (U = 1 eV on Cr)", "program": "dft", "known_error": "On oxides and halides with a U in our tests, it told rightly whether a magnet has a net moment or is an antiferromagnet in 158 of 184, missed measured ordered moments by 0.3 μB on average, and gave an order to 10 of 11 that really have none. Its competing phases and elements may have used any of our builds. Put on one zero, their energies agreed within 0.13 meV per atom in nine of ten, but about one magnetic run in fifty ended in another state."}, "notes": ["The moments are spins alone, and a site's is that within a sphere whose radius is about 0.4 of its atom's shortest bond.", "A label such as Cu1 counts that element's sites, in the structure's order.", "The polarisation is averaged over about 0.1 eV.", "With a U, an order of the d orbitals can distort a crystal far more than it really does."], "caution": "Some of these results are doubtful; see the notes after them.", "values": {"magnetic_order": "ferrimagnetic", "kind_of_order_is_decided_in_this_method": true, "net_moment_μB_per_formula_unit": 1.0, "magnetisation_T": 0.075, "site_moments_μB": {"Cu1": -0.7, "Cu2": -0.46, "Cr": 2.38, "F2": -0.1, "F1": -0.1, "F5": -0.04}, "spin_polarisation_at_fermi_level_percent": 100, "whole_band_gap_of_the_insulating_spin_eV": 3.32, "list_of_orders": [{"order": "the ground state's order (spins opposed in all of the Cr–Cu pairs at 3.01 Å, none of the Cu–Cu pairs at 3.12 Å, none at 3.97 Å and none at 4.08 Å)", "energy_meV_per_magnetic_atom": -12.3}, {"order": "spins opposed in all of the Cr–Cu pairs at 3.01 Å, half of the Cu–Cu pairs at 3.12 Å, none at 3.97 Å and none at 4.08 Å", "energy_meV_per_magnetic_atom": -7.0}, {"order": "parallel spins", "energy_meV_per_magnetic_atom": 0}, {"order": "spins opposed in all of the Cr–Cu pairs at 3.01 Å, half of the Cu–Cu pairs at 3.12 Å, all at 3.97 Å and all at 4.08 Å", "energy_meV_per_magnetic_atom": 24}]}, "structure": {"cell": {"a": 5.27, "b": 9.763, "c": 6.035, "beta": 93.07}, "sites": [["Cu", "2a", 0, 0, 0], ["Cu", "4c", 0.2415, 0.2507, 0.7566], ["Cr", "2b", 0, 0.9875, 0.5], ["F", "2a", 0, 0.1974, 0], ["F", "2a", 0, 0.7995, 0], ["F", "2b", 0, 0.1877, 0.5], ["F", "2b", 0, 0.7913, 0.5], ["F", "4c", 0.2253, 0.003, 0.7585], ["F", "4c", 0.235, 0.4741, 0.6978]], "relaxed_in": "r²SCAN+U (U = 1 eV on Cr)", "starting_structure": "a calculated one from the Alexandria database"}, "ground_state": {"method": "r²SCAN+U", "program": "dft", "energy_above_hull_meV_per_atom": 98}, "notes_on_the_results": {"notes": ["By their coarse meshes of k-points, the list's energies can be several meV off.", "In a separate calculation of its elastic constants at 0 K, a strain lowered the structure's energy, so it came out mechanically unstable. These values are for it undistorted.", "The crystal's relaxation began in space group C222 with 12 atoms in the primitive cell, and didn't keep that symmetry.", "Spins are opposed in all of the Cr–Cu1 pairs at 3.02 Å and in none of the Cu1–Cu2 pairs at 3.12 Å. The pairs that F bridges at over 140° are Cu–F–Cu at 3.90 to 4.23 Å (145 to 159°), all parallel.", "This is the lowest state found from 16 collinear starts. The list's distances and energies, per Cu or Cr atom, are from rougher runs with fewer k-points, on the structure to which parallel spins first relaxed. With the two compared states relaxed and with the full k-points, this state lies 9.3 meV per Cu or Cr atom below parallel spins. The list leaves out further states, from 0.0 up.", "Parallel spins gain 14.1 meV per Cu or Cr atom by a distortion that changes the crystal's symmetry, to which an opposed order led, and the comparison allows for that.", "The electrons with a U may settle in several states, and this is the lowest that a search found in this cell. The orbitals with a U have less symmetry than the starting structure, and the atoms were free to follow.", "It is a half-metal, with its gap in the minority spin.", "The crystal comes out as a metal with its U, which suits insulators: a U favours moments, and an order of charges or orbitals that would open a gap can be missed."]}}